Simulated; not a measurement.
{"formula": "La2YSn7", "space_group": "Cmmm", "property": "plasma frequency and Fermi velocity", "method": {"name": "r²SCAN", "program": "The DFT code and BoltzTraP2 26.3.1", "known_error": "In our tests on 28 metals, its plasma frequencies missed the measured ones by 13% in the median and were mostly too high, most of all in the magnets Fe and FeSn, at 1.7 and 2.6 times the measured."}, "notes": ["BoltzTraP2 interpolated the bands from 2415 irreducible k-points. The sums over the Fermi surface are at 300 K, without spin–orbit coupling. The plasma frequency is Drude's, unscreened. All electrons are taken to have one mean free path λ, which isn't calculated. Correlations that make electrons heavier are left out."], "values": {"plasma_frequency_eV": 3.52, "rms_fermi_velocity_1e5_m_per_s": 5.89, "resistivity_times_mean_free_path_1e-16_ohm_m2": 26.6, "lowest_plasma_frequency_eV": 1.92, "highest_plasma_frequency_eV": 4.29, "resistivity_times_mean_free_path_along_best_axis_1e-16_ohm_m2": 18.5, "resistivity_times_mean_free_path_along_worst_axis_1e-16_ohm_m2": 72.1}, "structure": {"cell": {"a": 4.443, "b": 28.253, "c": 4.503}, "sites": [["La", "4i", 0, 0.1824, 0], ["Y", "2c", 0.5, 0, 0.5], ["Sn", "2a", 0, 0, 0], ["Sn", "4i", 0, 0.4105, 0], ["Sn", "4j", 0, 0.0905, 0.5], ["Sn", "4j", 0, 0.2831, 0.5]], "relaxed_in": "r²SCAN", "starting_structure": "a calculated one from the Open Quantum Materials Database"}, "ground_state": {"method": "r²SCAN", "program": "dft", "energy_above_hull_meV_per_atom": 12, "magnetic_order": "none"}, "notes_on_the_results": {"notes": ["The plasma frequency is 4.29 eV along a, 3.88 along c and 1.92 along b, with a root mean square of 3.52. On their own k-mesh, these sums have 0.39 states per eV and atom at the Fermi level.", "The resistivity times λ is 18.5 × 10⁻¹⁶ Ω m² along a, 22.4 along c and 72.1 along b, with a harmonic mean of 26.6."]}, "run_times": {"this_property": ["r²SCAN single point with band energies, 10 runs (10 atoms, 243 k-points): from 11 s (bands at 85 k-points) to 47 s (bands at 1,207 k-points) on 16 vCPUs (AMD EPYC), summing to 4.2 min.", "BoltzTraP2, band interpolation and Boltzmann transport, 5 runs (10 atoms): from 5 s (6 bands, 85 irreducible k-points) to 38 s (8 bands, 2,415 irreducible k-points) on 4 vCPUs (AMD EPYC), summing to 62 s.", "Together these used 72 vCPU-minutes."]}}